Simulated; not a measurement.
{"formula": "Ru2GaGe", "space_group": "Fm-3m", "property": "plasma frequency and Fermi velocity", "method": {"name": "r²SCAN", "program": "The DFT code and BoltzTraP2 26.3.1", "known_error": "In our tests on 28 metals, its plasma frequencies missed the measured ones by 13% in the median and were mostly too high, most of all in the magnets Fe and FeSn, at 1.7 and 2.6 times the measured."}, "notes": ["BoltzTraP2 interpolated the bands from 5456 irreducible k-points. The sums over the Fermi surface are at 300 K, without spin–orbit coupling. The plasma frequency is Drude's, unscreened. All electrons are taken to have one mean free path λ, which isn't calculated. Correlations that make electrons heavier are left out."], "values": {"plasma_frequency_eV": 7.02, "rms_fermi_velocity_1e5_m_per_s": 7.22, "resistivity_times_mean_free_path_1e-16_ohm_m2": 8.82}, "structure": {"cell": {"a": 5.997}, "sites": [["Ru", "8c", 0.25, 0.25, 0.25], ["Ga", "4a", 0, 0, 0], ["Ge", "4b", 0.5, 0.5, 0.5]], "relaxed_in": "r²SCAN", "starting_structure": "a calculated one from the Open Quantum Materials Database"}, "ground_state": {"method": "r²SCAN", "program": "dft", "energy_above_hull_meV_per_atom": 1, "magnetic_order": "none"}, "notes_on_the_results": {"notes": ["On their own k-mesh, these sums have 0.49 states per eV and atom at the Fermi level."]}, "run_times": {"this_property": ["r²SCAN single point with band energies, 9 runs (4 atoms, 9×9×9 k-mesh): from 6 s (bands at 56 k-points) to 13 s (bands at 816 k-points) on 4 vCPUs (AMD EPYC), summing to 78 s.", "r²SCAN single point with band energies, 3 runs (4 atoms, 9×9×9 k-mesh): from 7 s to 10 s (both of those: bands at 2,728 k-points) on 16 vCPUs (AMD EPYC), summing to 25 s.", "BoltzTraP2, band interpolation and Boltzmann transport, 5 runs (4 atoms, 5 bands): from 11 s (56 irreducible k-points) to 81 s (2,024 irreducible k-points) on 4 vCPUs (AMD EPYC), summing to 2.5 min.", "BoltzTraP2, band interpolation and Boltzmann transport (4 atoms, 5 bands, 5,456 irreducible k-points): 6.0 min on 32 vCPUs (Intel Xeon).", "Together these used 3.6 vCPU-hours."]}}